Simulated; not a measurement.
{"formula": "YFeCo3B", "space_group": "P6/mmm", "property": "magnetocrystalline anisotropy and orbital moments", "method": {"name": "r²SCAN with spin–orbit coupling, in the projected form, by second variation, summed by tetrahedra, without the spins' canting", "program": "dft", "known_error": "On 20 ferromagnetic metals in our tests, given their measured structures and orders, it had the measured easy direction for 16 and the anisotropy constant within a factor of two for 10, but another order can reverse its sign. r²SCAN has no unique form for spins that can tilt. On 60 random magnets with small cells, in the DFT code but with smearing, older PAW data and coarser k-meshes, the spin–orbit part in its multicollinear form, which we trust less, differed from the projected form's by a median of 21%, and had the other sign for 6."}, "notes": ["In the calculated order, spins are parallel out to 2.53 Å, and opposed in all of the Co–Co pairs at 2.90 Å and in none of the Fe–Fe pairs at 2.92 Å. The real crystal's pattern can be another.", "The anisotropy is for 0 K, and includes the dipolar energy. We haven't tested the orbital moments against measurements.", "An element's sites are numbered as they come in the structure.", "The remaining notes are on the crystal's structure and ground state.", "r²SCAN puts the magnetic metals Cr, Fe and Co too low in energy beside many of their compounds, so one that has been made can seem unstable, most of all where that element is among its competing phases.", "r²SCAN can give a metal moments that are too large, or that the real one lacks, and can choose the wrong order."], "values": {"anisotropy_constant_MJ_per_m3": -1.32, "anisotropy_energy_meV_per_magnetic_atom": -0.16, "easy_plane_at_right_angles_to": "c", "direction_is_clear_of_the_k_point_error": true, "orbital_moments_μB": {"spins along c": {"Y1": -0.012, "Fe": 0.048, "Co": 0.075}, "spins along a": {"Y1": -0.01, "Fe": 0.054, "Co": 0.068}}}, "structure": {"cell": {"a": 5.062, "c": 6.803}, "sites": [["Y", "1a", 0, 0, 0], ["Y", "1b", 0, 0, 0.5], ["Fe", "2c", "1/3", "2/3", 0], ["Co", "6i", 0.5, 0, 0.287], ["B", "2d", "1/3", "2/3", 0.5]], "relaxed_in": "r²SCAN", "starting_structure": "a calculated one from the Materials Project"}, "ground_state": {"method": "r²SCAN", "program": "dft", "energy_above_hull_meV_per_atom": 74, "magnetic_order": "antiferromagnetic"}, "notes_on_the_results": {"notes": ["Spin–orbit coupling is added to the collinear state by second variation. In r²SCAN the spin moments within atomic spheres are Y1 ±0.24, Fe ±2.94, Co ±1.42 μB. The magnetic atoms are taken to be those of Fe and Co.", "The spins lie in the plane at right angles to c. Along c they cost 0.155 meV per magnetic atom more, so K = −1.32 MJ/m³, to within about 0.25 from the k-points and how they are summed.", "In meV per magnetic atom, the energy along a less that along c is made of −0.062 from spin–orbit coupling in second variation with smearing, −0.058 from removing the smearing and −0.035 from the dipolar fields between the atoms (without a sample's shape). Half the change in each element's spin–orbit energy is Y −0.003, Fe −0.064, Co +0.004, B +0.000. That splits what two elements cause together equally between them, and would add up to the first part if second order were exact. The shares leave out what removing the smearing adds, so they are at best a rough guide to which element causes the anisotropy.", "Orbital moments are means over a site's atoms, projected on orthogonalised (Löwdin) atomic orbitals, in second variation, and positive where parallel to the atom's spin.", "The dipolar part is summed over the spin density of the run without spin–orbit coupling. It leaves out each atom's field on itself, taking an atom to be all the points that lie nearest to it. With touching spheres as the atoms, it would be −0.034 meV per magnetic atom, in place of −0.035.", "In its projected form, r²SCAN sees the spin density only along the direction that is being tested, so a tilt of the spins away from that direction has no exchange field. Symmetry lets the spins cant when they lie along some of these directions. The projected form leaves out the energy of that canting, which can exceed the whole anisotropy, and reverse its sign.", "The finest k-mesh has 5,184 points. The directions' energies are summed on it by tetrahedra, which have no smearing but converge more slowly with the k-mesh. The density, the spin and orbital moments and the elements' shares have a Gaussian smearing of 0.1 eV. The PAW data and the cutoff, of 561 eV, are the defaults of the DFT code."]}, "run_times": {"this_property": ["r²SCAN single point (24 atoms, 192 k-points, spin-polarised): 25 s on 8 vCPUs (Intel Xeon).", "NumPy and SciPy, dipolar sum over the spin density: 9 s on 8 vCPUs (Intel Xeon).", "r²SCAN single point with force-theorem magnetic anisotropy, continued from the converged state, 2 runs (24 atoms, 192 k-points, spin-polarised): 3.5 min (1,536-point k-mesh for the non-self-consistent bands) and 8.0 min (5,184-point k-mesh for the non-self-consistent bands) on 8 vCPUs (Intel Xeon).", "Together these used 97 vCPU-minutes."]}}